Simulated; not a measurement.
{"formula": "Ca2SiO4", "space_group": "P2_1/c", "property": "Bader charges", "method": {"name": "r²SCAN, with Bader's analysis of the density", "program": "our DFT code", "known_error": "In our tests on over 100 crystals, our DFT code's and VASP's mean charges of an element differed by 0.01 e in the median, and by about 0.3 e at most, in perchlorates, where our DFT code's match a calculation with all the electrons."}, "notes": ["A Bader charge is not an oxidation state: in a salt it's usually smaller, and in an alloy it also counts how the atoms share the space.", "Our own script averages the atoms' charges, and gives any maximum of the density on a bond between two like atoms of a non-metal or metalloid to those atoms.", "The remaining notes are on the crystal's structure and ground state.", "A real form can lie above another if it is made at high pressure or temperature. DFT can also misrank two forms, as r²SCAN puts rutile above anatase, and hcp Co above bcc.", "The gap in r²SCAN is typically 20 to 30% too narrow, by our tests."], "structure": {"cell": {"a": 5.505, "b": 6.738, "c": 10.385, "beta": 117.02}, "sites": [["Ca", "4e", 0.0171, 0.0024, 0.2986], ["Ca", "4e", 0.2951, 0.6562, 0.5687], ["Si", "4e", 0.3495, 0.2184, 0.5818], ["O", "4e", 0.1499, 0.1679, 0.1375], ["O", "4e", 0.2752, 0.1705, 0.9271], ["O", "4e", 0.2755, 0.5138, 0.0584], ["O", "4e", 0.3286, 0.7501, 0.3066]], "relaxed_in": "r²SCAN", "starting_structure": "a measured one from the Crystallography Open Database"}, "values": {"mean_charges_e": {"Ca": 1.62, "Si": 3.29, "O": -1.63}, "mean_basin_volumes_Å3": {"Ca": 11.7, "Si": 2.8, "O": 14.9}}, "ground_state": {"method": "r²SCAN", "program": "our DFT code", "energy_above_hull_meV_per_atom": 14, "magnetic_order": "none"}, "notes_on_the_results": {"notes": ["The remaining notes are on the crystal's structure and ground state.", "The crystal lies 14 meV per atom above another structure of this formula, a measured one (COD 9014595) in space group Pnma."]}, "run_times": {"this_property": ["Our DFT code, r²SCAN single point with Bader charges (28 atoms, 120 k-points): 11 s on 16 vCPUs (AMD EPYC)."]}}